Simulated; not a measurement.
{"formula": "MnIn2GaO6", "space_group": "P1", "property": "relaxed structure and formation energy", "method": {"name": "r²SCAN+U (U = 1.7 eV on Mn)", "program": "dft", "known_error": "On oxides and halides with a U in our tests, it missed measured formation enthalpies by 0.03 eV per atom and volumes by 1% on average. Its competing phases and elements may have used any of our builds. Put on one zero, their energies agreed within 0.13 meV per atom in nine of ten, but about one magnetic run in fifty ended in another state."}, "notes": ["A learned potential took the relaxation's first steps, and DFT finished it. No distortion of lower symmetry was looked for, except any that an order of spins or orbitals brings, so the crystal may be unstable against one.", "The hull is built from a list of measured and predicted phases of these elements, in the same method. Most of those were relaxed by a learned potential and then loosely by DFT, which in a few left the potential's cell as it was.", "The energies of the metals with a U, and of O₂, F₂ and Cl₂, each have a shift that is fitted to measured formation enthalpies.", "A label such as In1 counts that element's sites, in the structure's order.", "Our list of phases has no other structure of this formula, so none was compared.", "Its gap is called direct or indirect in the zone of the magnetic cell, which is twice as large as the crystal's primitive cell and folds its bands.", "In our tests on oxides, the gap in r²SCAN with a U missed measured ones by 0.5 eV on average, and was about as often too wide as too narrow.", "r²SCAN+U can choose the wrong magnetic order, or give one to a crystal that really has none."], "caution": "Some of these results are doubtful; see the notes after them.", "structure": {"cell": {"a": 5.204, "b": 5.278, "c": 5.481, "alpha": 62.02, "beta": 89.69, "gamma": 61.61}, "sites": [["Mn", "1a", 0, 0, 0], ["In", "1a", 0.2127, 0.5654, 0.6409], ["In", "1a", 0.7158, 0.563, 0.1394], ["Ga", "1a", 0.4979, 0.9966, 0.4933], ["O", "1a", 0.1308, 0.0841, 0.2827], ["O", "1a", 0.2781, 0.0815, 0.7964], ["O", "1a", 0.402, 0.4488, 0.3183], ["O", "1a", 0.6161, 0.5213, 0.776], ["O", "1a", 0.7864, 0.837, 0.2881], ["O", "1a", 0.8882, 0.8326, 0.8006]], "relaxed_in": "r²SCAN+U (U = 1.7 eV on Mn)", "before_relaxation": {"source": "a calculated one from the Alexandria database", "space_group": "P1", "cell": {"a": 5.286, "b": 5.343, "c": 5.572, "alpha": 61.98, "beta": 89.68, "gamma": 61.58}, "sites": [["Mn", "1a", 0, 0, 0], ["In", "1a", 0.2122, 0.5673, 0.6395], ["In", "1a", 0.7138, 0.5652, 0.1368], ["Ga", "1a", 0.4973, 0.998, 0.4914], ["O", "1a", 0.129, 0.0845, 0.2839], ["O", "1a", 0.2791, 0.0824, 0.7966], ["O", "1a", 0.4006, 0.4511, 0.3169], ["O", "1a", 0.6156, 0.5214, 0.7756], ["O", "1a", 0.7867, 0.8353, 0.2885], ["O", "1a", 0.8882, 0.8314, 0.8005]]}}, "values": {"formation_energy_eV_per_atom": -1.963, "energy_above_hull_meV_per_atom": 57, "band_gap_eV": 1.55, "gap_is_direct": false, "least_direct_gap_eV": 1.64, "density_g_per_cm3": 6.66, "volume_Å3_per_atom": 11.23, "magnetic_order": "antiferromagnetic", "kind_of_order_is_decided_in_this_method": false, "net_moment_μB_per_formula_unit": 0.0, "dimensions_of_bonding": 3, "is_polar": true, "nearest_neighbours_Å": {"Ga–O": 1.89, "Mn–O": 1.91, "In–O": 2.09}, "neighbours": {"Mn": "6 O at 1.91 to 2.32 Å [MnO₆ octahedron, uneven bonds, angles 81 to 100°]", "In1 and In2": "6 O at 2.09 to 2.35 Å [InO₆ octahedron, uneven bonds, angles 71 to 111°]", "Ga": "6 O at 1.89 to 2.17 Å [GaO₆ octahedron, uneven bonds, angles 80 to 100°]", "O1, O2, O5 and O6": "1 Ga at 1.97 to 2.17 Å, 1 Mn at 1.91 to 2.02 Å and 2 In at 2.12 to 2.35 Å", "O3 and O4": "1 Ga at 1.89 to 1.99 Å, 2 In at 2.09 to 2.21 Å and 1 Mn at 2.17 to 2.32 Å"}, "shortest_distances_of_other_pairs_Å": {"Mn–In": 2.98, "In–Ga": 3.01, "Mn–Ga": 3.74, "In–In": 3.75}, "lowest_mixture_of_other_formulas": [{"formula": "InGaO3", "space_group": "P6_3/mmc", "share_of_atoms": 0.5, "formation_energy_eV_per_atom": -2.06, "structure_is_from": "the Materials Project"}, {"formula": "In2O3", "space_group": "Ia-3", "share_of_atoms": 0.25, "formation_energy_eV_per_atom": -1.94, "structure_is_from": "the Materials Project"}, {"formula": "Mn2O3", "space_group": "Pbca", "share_of_atoms": 0.25, "formation_energy_eV_per_atom": -2.018, "structure_is_from": "the Materials Project"}], "energy_above_that_mixture_meV_per_atom": 57}, "notes_on_the_results": {"notes": ["Through its 6 O, Mn shares a face with 1 In, edges with 3 In, and corners with 3 In and 6 Ga. Through its 6 O, In1 shares a face with 1 Mn, edges with 3 Ga, and corners with 3 Mn and 6 In (In–O–In 119 to 125°). Through its 6 O, In2 shares a face with 1 Ga, edges with 3 Mn, and corners with 6 In (In–O–In 119 to 125°) and 3 Ga. Through its 6 O, Ga shares a face with 1 In, edges with 3 In, and corners with 6 Mn and 3 In.", "The formation energy is relative to Mn's fitted energy, tetragonal In, α-Ga and O₂'s fitted energy.", "The magnetic order is undecided, since the lowest states are too close to rank with confidence.", "The gap depends on the order: in r²SCAN+U and on the same k-points, another state, with a net moment of 4.0 μB per formula unit, has a gap that is 0.30 eV narrower.", "Occupations of the d shells' natural orbitals, out of 1 for each spin, with U = 1.7 eV on Mn: Mn, majority 1.00 × 3, 0.98, 0.46 and minority 0.24, 0.14, 0.08, 0.06 × 2.", "The electrons with a U may settle in several states, and this is the lowest that a search found in this cell."]}, "run_times": {"relaxation_and_ground_state": ["The learned potential PET-OMat, first guess at the structure, which DFT may not use (10 atoms): 10 s on 4 vCPUs (AMD EPYC).", "r²SCAN+U single point, 10 runs (spin-polarised): from 15 s (20 atoms, 24 k-points, light settings) to 25 s (10 atoms, 100 k-points) on 4 vCPUs (AMD EPYC), summing to 3.2 min.", "r²SCAN+U single point, 9 runs (spin-polarised): from 9 s (20 atoms, 40 k-points, light settings) to 33 s (20 atoms, 196 k-points) on 16 vCPUs (AMD EPYC), summing to 2.1 min.", "r²SCAN+U search for the lowest filling of the orbitals, 2 runs (spin-polarised, light settings): 13 s (20 atoms, 12 k-points) and 14 s (10 atoms, 3×3×3 k-mesh) on 4 vCPUs (AMD EPYC).", "r²SCAN+U relaxation, 3 runs (10 atoms, spin-polarised): from 27 s (100 k-points, 10 steps) to 33 s (392 k-points, 2 steps) on 16 vCPUs (AMD EPYC), summing to 87 s.", "r²SCAN+U single point with band energies, 3 runs (20 atoms, 196 k-points, spin-polarised): from 30 s (bands at 15 k-points) to 55 s (bands at 133 k-points) on 16 vCPUs (AMD EPYC), summing to 2.0 min.", "Together these used 1.7 vCPU-hours."]}}